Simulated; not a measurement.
{"material": "amorphous Si₀.₇B₀.₃O₁.₃₅N₀.₃₄ on GaAs", "family": "amorphous insulators on silicon, germanium and other cubic channels", "design": {"channel": "GaAs", "host": "Si", "guest": "B", "share": 0.3, "nitrogen": 0.2}, "what": "one periodic stack of amorphous Si₀.₇B₀.₃O₁.₃₅N₀.₃₄ and GaAs(001), with two interfaces", "formula": "Ga48As40B18N22O90Si42", "method": "A stack is periodic, with two abrupt interfaces on GaAs(001), and has no native oxide, interlayer, hydrogen or fixed charge. Both of the channel's faces end in Ga. The insulator has just enough extra anions to take the electrons of the faces' cut bonds. The insulator was melted and quenched between the faces by the learned potential PET-MAD, with every mass set to 25 u, under restraints that keep the channel whole, its back bonds free of anions, the anions apart and the film unpolarised. Then r²SCAN relaxed it for up to about eight steps at one k-point, with the channel's inner planes held, and lined up the two sides by the potentials at their atoms. The insulator's edges are medians over 5 cells of the glass alone, which PET-MAD quenched and r²SCAN relaxed. They are from PBE0 with 1/ε∞ of exact exchange, in one snapshot of PET-MAD's zero-point and 300 K vibrations. The channel's edges are HSE06's at r²SCAN's lattice, with the valence edge raised as spin–orbit coupling raises r²SCAN's. The code is our DFT code, but for the channel's lattice and spin–orbit shift and the glass's ε∞, which are VASP's.", "check_against_measurements": {"summary": "This method failed its check, against internal photoemission from one group on 12 channels and photoemission from seven groups on silicon. Between channels, a change in the insulator's conduction edge over the channel's valence edge was 0.68 eV off (root mean square), where 0.5 was allowed and predicting no change gives 0.70. A change of insulator was 0.69 eV off for electrons, against 0.64, and 0.87 for holes, against 0.92. Without silica, both were about twice as far off as predicting no change. Against internal photoemission, the conduction edges of insulators other than silica lay 0.5 eV too low on silicon, on average, and 0.5 eV too high on germanium. Barriers for holes were 0.7 eV too high on average, and Al₂O₃'s and HfO₂'s on silicon 0.9 to 2.3 eV too high. Nine of the alloy channels weren't compared, SiGe among them. The channel's gap, which the barrier for electrons subtracts, is unchecked, as are the density, the permittivity and the bonds.", "properties": {}}, "caveats": ["The potential feels no long-range field, and it sets where the ions near the interface end up, and so the interface's dipole. Melting eight pairs again in r²SCAN moved their mean barriers by up to 0.7 eV, and the standard errors leave that out.", "A stack has a gap if r²SCAN gives it over 0.3 eV at its one k-point. The others are averaged in, and the mean is unsound if they are the majority.", "By our own rule, a cell is partly crystallised if its cations' strongest Bragg peak is over half a perfect crystal's. Glassy ones have 0.15 to 0.4 of it, and some lie between.", "The hybrid's gaps of these glasses can miss those of real films by about 2 eV either way. Silica's is 9.9 eV against a measured 8.9 (Afanas'ev and Stesmans, 2000)."], "this_stack": {"electron_barrier_ev": 3.31, "hole_barrier_ev": 3.309, "r2scan_gap_at_one_k_point_ev": 1.345}, "mean_of_all_stacks": {"electron_barrier_ev": null, "hole_barrier_ev": null, "percent_with_a_gap": 40.0}, "partly_crystallised": false, "strongest_bragg_peak_of_the_cations": 0.187, "mean_atom_of_the_channel_faces": {"bonds_to_insulator_anions": 1.812, "bonds_to_insulator_cations": 0.188, "bonds_along_the_face": 0.125, "share_with_under_four_bonds": 0.125}, "largest_force_left_ev_angstrom": 0.16, "quench_ps": 13.8, "structure_from_learned_potential": {"lattice_angstrom": [[11.336, 0.0, 0.0], [0.0, 11.336, 0.0], [0.0, 0.0, 34.524]], "sites_fractional": [["Ga", 0.0697, 0.0418, 0.418], ["Ga", 0.2791, 0.269, 0.4034], ["Ga", 0.0095, 0.4949, 0.4144], ["Ga", 0.2321, 0.7302, 0.4015], ["Ga", 0.5236, 0.0259, 0.411], ["Ga", 0.7444, 0.2341, 0.3953], ["Ga", 0.4475, 0.416, 0.4182], ["Ga", 0.7368, 0.7499, 0.4165], ["As", 0.1299, 0.3827, 0.3679], ["As", 0.3889, 0.1258, 0.3655], ["As", 0.1173, 0.8804, 0.3697], ["As", 0.3841, 0.6091, 0.3732], ["As", 0.6153, 0.378, 0.3683], ["As", 0.8998, 0.1166, 0.3703], ["As", 0.628, 0.8774, 0.3718], ["As", 0.8656, 0.6166, 0.375], ["Ga", 0.0047, 0.2537, 0.3284], ["Ga", 0.2513, 0.9981, 0.3287], ["Ga", 0.9904, 0.747, 0.3309], ["Ga", 0.2547, 0.5066, 0.3282], ["Ga", 0.5045, 0.2516, 0.3253], ["Ga", 0.756, 0.9999, 0.3297], ["Ga", 0.4986, 0.7479, 0.331], ["Ga", 0.7497, 0.5, 0.329], ["As", 0.125, 0.125, 0.2873], ["As", 0.375, 0.375, 0.2873], ["As", 0.125, 0.625, 0.2873], ["As", 0.375, 0.875, 0.2873], ["As", 0.625, 0.125, 0.2873], ["As", 0.875, 0.375, 0.2873], ["As", 0.625, 0.625, 0.2873], ["As", 0.875, 0.875, 0.2873], ["Ga", 0.0, 0.0, 0.2463], ["Ga", 0.25, 0.25, 0.2463], ["Ga", 0.0, 0.5, 0.2463], ["Ga", 0.25, 0.75, 0.2463], ["Ga", 0.5, 0.0, 0.2463], ["Ga", 0.75, 0.25, 0.2463], ["Ga", 0.5, 0.5, 0.2463], ["Ga", 0.75, 0.75, 0.2463], ["As", 0.125, 0.375, 0.2052], ["As", 0.375, 0.125, 0.2052], ["As", 0.125, 0.875, 0.2052], ["As", 0.375, 0.625, 0.2052], ["As", 0.625, 0.375, 0.2052], ["As", 0.875, 0.125, 0.2052], ["As", 0.625, 0.875, 0.2052], ["As", 0.875, 0.625, 0.2052], ["Ga", 0.0, 0.25, 0.1642], ["Ga", 0.25, 0.0, 0.1642], ["Ga", 0.0, 0.75, 0.1642], ["Ga", 0.25, 0.5, 0.1642], ["Ga", 0.5, 0.25, 0.1642], ["Ga", 0.75, 0.0, 0.1642], ["Ga", 0.5, 0.75, 0.1642], ["Ga", 0.75, 0.5, 0.1642], ["As", 0.125, 0.125, 0.1231], ["As", 0.375, 0.375, 0.1231], ["As", 0.125, 0.625, 0.1231], ["As", 0.375, 0.875, 0.1231], ["As", 0.625, 0.125, 0.1231], ["As", 0.875, 0.375, 0.1231], ["As", 0.625, 0.625, 0.1231], ["As", 0.875, 0.875, 0.1231], ["Ga", 0.9936, 0.0044, 0.0815], ["Ga", 0.2453, 0.2594, 0.0836], ["Ga", 0.0045, 0.4953, 0.0837], ["Ga", 0.2537, 0.7471, 0.0833], ["Ga", 0.5002, 0.0028, 0.0843], ["Ga", 0.7518, 0.2502, 0.0787], ["Ga", 0.5115, 0.4911, 0.0813], ["Ga", 0.7413, 0.759, 0.0826], ["As", 0.121, 0.3685, 0.0378], ["As", 0.3893, 0.1459, 0.0456], ["As", 0.1347, 0.8863, 0.0448], ["As", 0.3808, 0.6237, 0.0412], ["As", 0.6191, 0.3609, 0.0358], ["As", 0.8763, 0.1164, 0.0326], ["As", 0.604, 0.8755, 0.0417], ["As", 0.8878, 0.6321, 0.0462], ["Ga", 0.0398, 0.2145, 0.9931], ["Ga", 0.2473, 0.0377, 0.0089], ["Ga", 0.0429, 0.7267, 0.0119], ["Ga", 0.28, 0.4725, 0.0059], ["Ga", 0.4777, 0.1485, 0.9812], ["Ga", 0.736, 0.9751, 0.9966], ["Ga", 0.444, 0.7782, 0.9964], ["Ga", 0.734, 0.5236, 0.0155], ["N", 0.3047, 0.8199, 0.9664], ["O", 0.0124, 0.3544, 0.6209], ["Si", 0.0555, 0.3949, 0.4998], ["O", 0.1739, 0.3731, 0.8845], ["O", 0.6765, 0.4703, 0.8751], ["O", 0.3703, 0.8529, 0.7297], ["Si", 0.3941, 0.0255, 0.4986], ["O", 0.6375, 0.1858, 0.5022], ["B", 0.4431, 0.8352, 0.621], ["O", 0.8099, 0.6275, 0.8423], ["O", 0.8583, 0.8121, 0.4442], ["Si", 0.4998, 0.8892, 0.5534], ["Si", 0.6071, 0.1242, 0.5436], ["O", 0.9043, 0.8207, 0.815], ["O", 0.6757, 0.7929, 0.8147], ["Si", 0.0416, 0.8463, 0.8207], ["Si", 0.9472, 0.999, 0.503], ["O", 0.6374, 0.5746, 0.7349], ["O", 0.3699, 0.5858, 0.6383], ["N", 0.1609, 0.7604, 0.9137], ["O", 0.7377, 0.0531, 0.6862], ["O", 0.7108, 0.2468, 0.8395], ["Si", 0.795, 0.7698, 0.8393], ["N", 0.0768, 0.9327, 0.8599], ["Si", 0.7453, 0.1174, 0.8527], ["Si", 0.2664, 0.1612, 0.6714], ["B", 0.6306, 0.4801, 0.4813], ["B", 0.7832, 0.1426, 0.6628], ["Si", 0.4526, 0.5851, 0.6764], ["B", 0.3361, 0.5065, 0.7459], ["O", 0.9214, 0.8585, 0.5067], ["Si", 0.6403, 0.3014, 0.6131], ["B", 0.6337, 0.7264, 0.6392], ["O", 0.5983, 0.568, 0.5066], ["O", 0.6502, 0.9984, 0.7455], ["O", 0.6005, 0.2303, 0.5739], ["O", 0.1846, 0.7337, 0.4977], ["Si", 0.9947, 0.0392, 0.8836], ["Si", 0.6513, 0.1697, 0.931], ["O", 0.3652, 0.1842, 0.6381], ["Si", 0.0181, 0.265, 0.6577], ["Si", 0.7463, 0.0568, 0.7745], ["Si", 0.0018, 0.9706, 0.7484], ["O", 0.7425, 0.4318, 0.8026], ["O", 0.969, 0.7514, 0.6606], ["O", 0.2725, 0.2731, 0.7023], ["B", 0.596, 0.7123, 0.8021], ["O", 0.8206, 0.92, 0.5983], ["O", 0.571, 0.4736, 0.9422], ["O", 0.979, 0.0215, 0.5494], ["N", 0.0599, 0.0375, 0.4744], ["O", 0.7753, 0.2439, 0.9361], ["O", 0.0, 0.7899, 0.5909], ["O", 0.3105, 0.0412, 0.6924], ["O", 0.1228, 0.2704, 0.4977], ["Si", 0.8618, 0.8497, 0.9222], ["O", 0.4067, 0.6799, 0.4828], ["B", 0.8337, 0.3856, 0.4656], ["O", 0.3044, 0.6985, 0.7884], ["B", 0.1693, 0.0862, 0.931], ["O", 0.1414, 0.5094, 0.4961], ["B", 0.7175, 0.9486, 0.582], ["O", 0.7501, 0.1971, 0.772], ["O", 0.3176, 0.3695, 0.611], ["O", 0.591, 0.6022, 0.8182], ["O", 0.8603, 0.5367, 0.6639], ["N", 0.0925, 0.1445, 0.901], ["O", 0.3635, 0.3933, 0.9701], ["N", 0.9103, 0.1588, 0.6624], ["O", 0.1572, 0.5231, 0.596], ["O", 0.7946, 0.2731, 0.4513], ["Si", 0.8097, 0.5156, 0.6193], ["O", 0.529, 0.3167, 0.8098], ["N", 0.1593, 0.12, 0.9709], ["Si", 0.4023, 0.9338, 0.6918], ["Si", 0.5486, 0.6924, 0.4902], ["Si", 0.7302, 0.1519, 0.4694], ["Si", 0.1835, 0.3854, 0.7036], ["O", 0.7976, 0.8384, 0.8803], ["O", 0.048, 0.3426, 0.698], ["N", 0.5733, 0.8162, 0.6201], ["O", 0.6644, 0.6498, 0.9942], ["O", 0.5112, 0.3301, 0.6311], ["Si", 0.1966, 0.8792, 0.8854], ["N", 0.61, 0.8891, 0.589], ["N", 0.4319, 0.4606, 0.7671], ["O", 0.108, 0.7203, 0.8256], ["O", 0.7142, 0.0223, 0.8191], ["N", 0.1831, 0.1617, 0.4286], ["Si", 0.4613, 0.3813, 0.9358], ["O", 0.9644, 0.67, 0.4833], ["O", 0.6656, 0.1162, 0.4282], ["Si", 0.6733, 0.3039, 0.7941], ["O", 0.7164, 0.0391, 0.5557], ["Si", 0.1641, 0.1483, 0.4768], ["O", 0.5354, 0.7907, 0.9537], ["B", 0.0612, 0.7127, 0.9337], ["N", 0.1223, 0.6677, 0.9693], ["O", 0.4633, 0.0217, 0.4587], ["O", 0.397, 0.4205, 0.8957], ["O", 0.1225, 0.6226, 0.4309], ["O", 0.537, 0.9803, 0.6892], ["O", 0.396, 0.849, 0.5852], ["N", 0.7122, 0.4249, 0.6071], ["Si", 0.2926, 0.4355, 0.8645], ["Si", 0.0302, 0.4557, 0.5876], ["O", 0.9381, 0.3383, 0.8841], ["O", 0.522, 0.7469, 0.7729], ["O", 0.0832, 0.912, 0.7812], ["O", 0.8882, 0.0992, 0.8605], ["O", 0.7508, 0.6895, 0.6297], ["O", 0.2923, 0.8177, 0.8551], ["N", 0.7698, 0.8523, 0.9606], ["Si", 0.7085, 0.5296, 0.8335], ["O", 0.5546, 0.4257, 0.4574], ["Si", 0.0672, 0.2923, 0.9003], ["Si", 0.5551, 0.4542, 0.7361], ["Si", 0.6844, 0.5196, 0.9184], ["O", 0.2049, 0.4767, 0.6687], ["O", 0.0127, 0.4002, 0.545], ["Si", 0.102, 0.6356, 0.4784], ["O", 0.2855, 0.1165, 0.5005], ["O", 0.9219, 0.5485, 0.5927], ["N", 0.0243, 0.9471, 0.6299], ["O", 0.7693, 0.7104, 0.7048], ["Si", 0.0234, 0.0498, 0.6654], ["O", 0.3318, 0.3745, 0.8242], ["O", 0.3727, 0.6209, 0.7222], ["Si", 0.2618, 0.4906, 0.6263], ["O", 0.6965, 0.6601, 0.9198], ["O", 0.6192, 0.7216, 0.4512], ["N", 0.5194, 0.242, 0.9377], ["N", 0.2441, 0.9847, 0.9184], ["B", 0.4008, 0.293, 0.6261], ["O", 0.3455, 0.8921, 0.5099], ["O", 0.2694, 0.5752, 0.8548], ["O", 0.8785, 0.0089, 0.7651], ["O", 0.752, 0.4564, 0.4815], ["O", 0.2255, 0.465, 0.7414], ["O", 0.0025, 0.3176, 0.9477], ["O", 0.8289, 0.0659, 0.4863], ["Si", 0.2481, 0.6984, 0.832], ["O", 0.2922, 0.8297, 0.4381], ["B", 0.6413, 0.0135, 0.7061], ["O", 0.3812, 0.8468, 0.6546], ["Si", 0.3936, 0.737, 0.7544], ["B", 0.0067, 0.8212, 0.6298], ["O", 0.3857, 0.0089, 0.972], ["O", 0.6303, 0.3438, 0.7469], ["O", 0.8078, 0.4672, 0.9384], ["O", 0.6732, 0.0894, 0.8931], ["B", 0.9114, 0.7788, 0.4772], ["N", 0.9566, 0.415, 0.4623], ["N", 0.0516, 0.9805, 0.7064], ["N", 0.1269, 0.1589, 0.655], ["Si", 0.8698, 0.3444, 0.926], ["Si", 0.3087, 0.7839, 0.4815], ["B", 0.2136, 0.7469, 0.9518], ["O", 0.6364, 0.0854, 0.9703], ["O", 0.7065, 0.2064, 0.6413], ["Si", 0.6664, 0.7408, 0.9579], ["B", 0.4324, 0.3798, 0.8008], ["N", 0.5781, 0.6687, 0.6737], ["N", 0.4883, 0.0335, 0.5376], ["O", 0.9453, 0.7313, 0.9277], ["Si", 0.9583, 0.9315, 0.585], ["O", 0.9407, 0.9705, 0.922], ["Si", 0.8494, 0.6791, 0.6671], ["B", 0.6617, 0.6503, 0.7056], ["O", 0.4887, 0.4573, 0.6935], ["O", 0.557, 0.7938, 0.5235], ["B", 0.3179, 0.9344, 0.9493]]}, "structure_after_r2scan": {"lattice_angstrom": [[11.336, 0.0, 0.0], [0.0, 11.336, 0.0], [0.0, 0.0, 34.524]], "sites_fractional": [["Ga", 0.0634, 0.0359, 0.418], ["Ga", 0.2732, 0.2644, 0.4038], ["Ga", 0.0058, 0.4962, 0.4135], ["Ga", 0.2271, 0.7306, 0.3997], ["Ga", 0.5211, 0.0261, 0.4107], ["Ga", 0.7414, 0.236, 0.3947], ["Ga", 0.441, 0.4144, 0.4191], ["Ga", 0.7454, 0.7555, 0.4175], ["As", 0.1272, 0.3817, 0.3678], ["As", 0.3856, 0.1236, 0.3654], ["As", 0.1119, 0.8799, 0.3683], ["As", 0.3816, 0.609, 0.3735], ["As", 0.612, 0.3781, 0.3682], ["As", 0.8963, 0.1171, 0.3705], ["As", 0.6277, 0.8764, 0.3725], ["As", 0.8617, 0.6149, 0.3746], ["Ga", 0.0033, 0.2528, 0.3285], ["Ga", 0.2495, 0.9966, 0.3287], ["Ga", 0.9878, 0.7441, 0.3306], ["Ga", 0.2537, 0.5052, 0.3283], ["Ga", 0.5024, 0.2496, 0.3255], ["Ga", 0.7544, 0.9997, 0.33], ["Ga", 0.4975, 0.7464, 0.3316], ["Ga", 0.7472, 0.4976, 0.3287], ["As", 0.125, 0.125, 0.2873], ["As", 0.375, 0.375, 0.2873], ["As", 0.125, 0.625, 0.2873], ["As", 0.375, 0.875, 0.2873], ["As", 0.625, 0.125, 0.2873], ["As", 0.875, 0.375, 0.2873], ["As", 0.625, 0.625, 0.2873], ["As", 0.875, 0.875, 0.2873], ["Ga", 0.0, 0.0, 0.2463], ["Ga", 0.25, 0.25, 0.2463], ["Ga", 0.0, 0.5, 0.2463], ["Ga", 0.25, 0.75, 0.2463], ["Ga", 0.5, 0.0, 0.2463], ["Ga", 0.75, 0.25, 0.2463], ["Ga", 0.5, 0.5, 0.2463], ["Ga", 0.75, 0.75, 0.2463], ["As", 0.125, 0.375, 0.2052], ["As", 0.375, 0.125, 0.2052], ["As", 0.125, 0.875, 0.2052], ["As", 0.375, 0.625, 0.2052], ["As", 0.625, 0.375, 0.2052], ["As", 0.875, 0.125, 0.2052], ["As", 0.625, 0.875, 0.2052], ["As", 0.875, 0.625, 0.2052], ["Ga", 0.0, 0.25, 0.1642], ["Ga", 0.25, 0.0, 0.1642], ["Ga", 0.0, 0.75, 0.1642], ["Ga", 0.25, 0.5, 0.1642], ["Ga", 0.5, 0.25, 0.1642], ["Ga", 0.75, 0.0, 0.1642], ["Ga", 0.5, 0.75, 0.1642], ["Ga", 0.75, 0.5, 0.1642], ["As", 0.125, 0.125, 0.1231], ["As", 0.375, 0.375, 0.1231], ["As", 0.125, 0.625, 0.1231], ["As", 0.375, 0.875, 0.1231], ["As", 0.625, 0.125, 0.1231], ["As", 0.875, 0.375, 0.1231], ["As", 0.625, 0.625, 0.1231], ["As", 0.875, 0.875, 0.1231], ["Ga", 0.9909, 0.005, 0.0812], ["Ga", 0.2413, 0.2647, 0.083], ["Ga", 0.0026, 0.4953, 0.0836], ["Ga", 0.2533, 0.7471, 0.0831], ["Ga", 0.4973, 0.0049, 0.0843], ["Ga", 0.7485, 0.2515, 0.0789], ["Ga", 0.5067, 0.4933, 0.0808], ["Ga", 0.7406, 0.7588, 0.0825], ["As", 0.1153, 0.3719, 0.0366], ["As", 0.3818, 0.1462, 0.0459], ["As", 0.1298, 0.8836, 0.0436], ["As", 0.3723, 0.6206, 0.0401], ["As", 0.612, 0.3581, 0.036], ["As", 0.869, 0.1147, 0.0322], ["As", 0.5984, 0.8728, 0.0421], ["As", 0.8818, 0.6282, 0.045], ["Ga", 0.0306, 0.2152, 0.994], ["Ga", 0.2383, 0.0384, 0.0094], ["Ga", 0.0411, 0.7186, 0.0124], ["Ga", 0.2486, 0.4972, 0.9987], ["Ga", 0.4645, 0.1478, 0.9817], ["Ga", 0.7251, 0.974, 0.9965], ["Ga", 0.4389, 0.7762, 0.9971], ["Ga", 0.7271, 0.5188, 0.0145], ["N", 0.3007, 0.8142, 0.9662], ["O", 0.0028, 0.3616, 0.6221], ["Si", 0.0526, 0.392, 0.4983], ["O", 0.1587, 0.3675, 0.884], ["O", 0.6683, 0.4618, 0.8759], ["O", 0.3657, 0.8604, 0.7327], ["Si", 0.3868, 0.0249, 0.4977], ["O", 0.6331, 0.1867, 0.5023], ["B", 0.4249, 0.8573, 0.6238], ["O", 0.8024, 0.6152, 0.8411], ["O", 0.8832, 0.806, 0.4394], ["Si", 0.4903, 0.892, 0.5556], ["Si", 0.6043, 0.1134, 0.5418], ["O", 0.8878, 0.8149, 0.8142], ["O", 0.6596, 0.7852, 0.823], ["Si", 0.0251, 0.8409, 0.8214], ["Si", 0.9369, 0.9975, 0.5027], ["O", 0.6218, 0.5785, 0.7379], ["O", 0.3606, 0.6011, 0.6414], ["N", 0.151, 0.7513, 0.9163], ["O", 0.7368, 0.0483, 0.6898], ["O", 0.6962, 0.2382, 0.8382], ["Si", 0.7878, 0.7576, 0.8416], ["N", 0.0601, 0.9245, 0.8614], ["Si", 0.7289, 0.1112, 0.8538], ["Si", 0.2625, 0.1742, 0.675], ["B", 0.6265, 0.4844, 0.4805], ["B", 0.7771, 0.1398, 0.6661], ["Si", 0.4432, 0.6, 0.6797], ["B", 0.3207, 0.5133, 0.7478], ["O", 0.9062, 0.858, 0.505], ["Si", 0.6431, 0.2874, 0.6133], ["B", 0.617, 0.7578, 0.6463], ["O", 0.5916, 0.5701, 0.5061], ["O", 0.6527, 0.973, 0.7467], ["O", 0.6079, 0.2027, 0.5772], ["O", 0.1957, 0.7213, 0.4961], ["Si", 0.9801, 0.0316, 0.886], ["Si", 0.6337, 0.1689, 0.931], ["O", 0.3696, 0.1949, 0.6442], ["Si", 0.0106, 0.268, 0.659], ["Si", 0.7363, 0.0473, 0.7758], ["Si", 0.9944, 0.973, 0.7498], ["O", 0.7287, 0.4217, 0.8026], ["O", 0.9542, 0.7531, 0.6607], ["O", 0.2611, 0.2916, 0.7034], ["B", 0.5811, 0.7075, 0.8075], ["O", 0.8023, 0.9711, 0.6059], ["O", 0.5542, 0.4735, 0.9413], ["O", 0.9609, 0.0243, 0.5494], ["N", 0.0538, 0.0306, 0.4747], ["O", 0.76, 0.2399, 0.9349], ["O", 0.9533, 0.8033, 0.5916], ["O", 0.3046, 0.0587, 0.6993], ["O", 0.1111, 0.2639, 0.497], ["Si", 0.8614, 0.8389, 0.9266], ["O", 0.4177, 0.6914, 0.4752], ["B", 0.8286, 0.3907, 0.4647], ["O", 0.2869, 0.7007, 0.7891], ["B", 0.1564, 0.0824, 0.9319], ["O", 0.1439, 0.501, 0.4926], ["B", 0.7041, 0.9586, 0.5839], ["O", 0.7176, 0.1853, 0.77], ["O", 0.314, 0.3784, 0.6189], ["O", 0.5796, 0.5929, 0.8198], ["O", 0.8341, 0.5447, 0.6602], ["N", 0.0779, 0.1389, 0.9017], ["O", 0.3412, 0.4053, 0.9673], ["N", 0.9046, 0.1604, 0.6633], ["O", 0.1599, 0.5252, 0.5958], ["O", 0.7869, 0.2783, 0.4511], ["Si", 0.8264, 0.4839, 0.6179], ["O", 0.5109, 0.3112, 0.809], ["N", 0.1489, 0.1199, 0.9714], ["Si", 0.3928, 0.9479, 0.6958], ["Si", 0.5529, 0.6999, 0.4912], ["Si", 0.7245, 0.156, 0.4686], ["Si", 0.1684, 0.4004, 0.7047], ["O", 0.8114, 0.8174, 0.8833], ["O", 0.0355, 0.3508, 0.6984], ["N", 0.5529, 0.8428, 0.6257], ["O", 0.6546, 0.6444, 0.9938], ["O", 0.5144, 0.3383, 0.626], ["Si", 0.1806, 0.8722, 0.8871], ["N", 0.5984, 0.8989, 0.5918], ["N", 0.4159, 0.4596, 0.7668], ["O", 0.0906, 0.7144, 0.8267], ["O", 0.7045, 0.0136, 0.8204], ["N", 0.1752, 0.1569, 0.4282], ["Si", 0.443, 0.3827, 0.9352], ["O", 0.9723, 0.6715, 0.485], ["O", 0.6601, 0.1201, 0.4273], ["Si", 0.6537, 0.2975, 0.7931], ["O", 0.7065, 0.0145, 0.5481], ["Si", 0.1562, 0.1431, 0.4764], ["O", 0.5266, 0.7888, 0.9536], ["B", 0.0606, 0.6969, 0.938], ["N", 0.1342, 0.646, 0.972], ["O", 0.4576, 0.0233, 0.4579], ["O", 0.384, 0.4153, 0.8935], ["O", 0.1202, 0.6213, 0.429], ["O", 0.5281, 0.9932, 0.693], ["O", 0.3815, 0.8629, 0.587], ["N", 0.7317, 0.3963, 0.6019], ["Si", 0.277, 0.4295, 0.8634], ["Si", 0.0353, 0.4578, 0.5865], ["O", 0.9236, 0.3328, 0.8839], ["O", 0.5063, 0.7483, 0.7794], ["O", 0.0707, 0.9063, 0.7823], ["O", 0.8701, 0.0908, 0.8644], ["O", 0.7324, 0.7392, 0.6363], ["O", 0.2751, 0.8115, 0.8567], ["N", 0.7586, 0.8484, 0.9611], ["Si", 0.6977, 0.5192, 0.8338], ["O", 0.5521, 0.426, 0.4572], ["Si", 0.0525, 0.2866, 0.9005], ["Si", 0.541, 0.4581, 0.7365], ["Si", 0.6708, 0.5153, 0.9187], ["O", 0.1873, 0.4942, 0.6702], ["O", 0.0177, 0.4011, 0.5445], ["Si", 0.1061, 0.6303, 0.4769], ["O", 0.2792, 0.1169, 0.4996], ["O", 0.9255, 0.5484, 0.592], ["N", 0.0166, 0.9509, 0.6306], ["O", 0.7647, 0.7021, 0.7088], ["Si", 0.0203, 0.0523, 0.6667], ["O", 0.3136, 0.3701, 0.8227], ["O", 0.3631, 0.6283, 0.7246], ["Si", 0.257, 0.5025, 0.6296], ["O", 0.6853, 0.6558, 0.9196], ["O", 0.6423, 0.7389, 0.4575], ["N", 0.5026, 0.2429, 0.9384], ["N", 0.2286, 0.9781, 0.9198], ["B", 0.4029, 0.3021, 0.6297], ["O", 0.3371, 0.8921, 0.5076], ["O", 0.2529, 0.5696, 0.8542], ["O", 0.8754, 0.0193, 0.7682], ["O", 0.7489, 0.4662, 0.4791], ["O", 0.208, 0.4791, 0.7429], ["O", 0.9887, 0.3152, 0.9474], ["O", 0.8246, 0.0691, 0.4835], ["Si", 0.2311, 0.6942, 0.8326], ["O", 0.2822, 0.8342, 0.4358], ["B", 0.6382, 0.0075, 0.7086], ["O", 0.3609, 0.8707, 0.6571], ["Si", 0.3827, 0.7432, 0.7575], ["B", 0.9823, 0.827, 0.6302], ["O", 0.3733, 0.0073, 0.9722], ["O", 0.6141, 0.3456, 0.7464], ["O", 0.7937, 0.4625, 0.9394], ["O", 0.6517, 0.0868, 0.8932], ["B", 0.9182, 0.7779, 0.4758], ["N", 0.9524, 0.4163, 0.4612], ["N", 0.0462, 0.9847, 0.7081], ["N", 0.123, 0.1648, 0.6572], ["Si", 0.8552, 0.3403, 0.9258], ["Si", 0.3104, 0.7852, 0.4781], ["B", 0.2141, 0.7369, 0.9526], ["O", 0.6229, 0.0844, 0.9703], ["O", 0.6937, 0.2048, 0.6481], ["Si", 0.6563, 0.7368, 0.958], ["B", 0.4154, 0.3764, 0.7998], ["N", 0.5655, 0.6889, 0.6793], ["N", 0.4791, 0.0328, 0.5366], ["O", 0.9444, 0.7223, 0.9393], ["Si", 0.935, 0.9493, 0.5883], ["O", 0.9374, 0.961, 0.9255], ["Si", 0.8293, 0.6875, 0.6666], ["B", 0.6516, 0.6566, 0.7096], ["O", 0.4799, 0.468, 0.6929], ["O", 0.5431, 0.7898, 0.5277], ["B", 0.3075, 0.9301, 0.9496]]}, "definitions": "The barrier for holes is the channel's valence edge less the insulator's, and that for electrons is the insulator's conduction edge less the channel's. By our own rule, the glass's valence edge passes over one filled level for every 20 anions, which in oxides usually puts it 0.2 to 0.7 eV under the highest, and with nitrogen can put it further. Its conduction edge passes over up to as many empty levels that are spread over fewer than ten atoms.", "notes_on_the_results": {"why_null": "Most of this design's stacks have no gap, so charge can cross their interfaces and pin the line-up. The mean barriers are left null, as are those of each stack with no gap."}, "run_times": ["r²SCAN and HSE06 on the channel's crystal in our DFT code (8 atoms): 46 s on 16 vCPUs (Intel Xeon).", "melt, quench and vibrations of the glass with PET-MAD, 6 runs (126 atoms): 1,902 to 2,313 s each on 4 vCPUs (AMD EPYC, Intel Xeon).", "r²SCAN relaxation of the glass in our DFT code, with no result: 1,329 s on 16 vCPUs (Intel Xeon).", "r²SCAN relaxation of the glass in our DFT code, 5 runs (126 atoms): 247 to 482 s each on 16 vCPUs (Intel Xeon).", "levels of the glass in our DFT code, once with HSE06 and twice with dielectric-dependent PBE0, 5 runs (126 atoms): 265 to 367 s each on 16 vCPUs (AMD EPYC, Intel Xeon).", "melt and quench of the insulator on the channel with PET-MAD, 10 runs (260 atoms): 509 to 1,192 s each on 16 vCPUs (AMD EPYC, Intel Xeon).", "r²SCAN relaxation of the stack in our DFT code, 10 runs (260 atoms): 270 to 664 s each on 16 vCPUs (Intel Xeon)."]}